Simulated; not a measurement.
{"formula": "Ta7Fe6B8", "space_group": "P6/m", "property": "Bader charges", "method": {"name": "r²SCAN, with Bader's analysis of the density", "program": "our DFT code", "known_error": "In our tests on over 100 crystals, our DFT code's and VASP's mean charges of an element differed by 0.01 e in the median, and by about 0.3 e at most, in perchlorates, where our DFT code's match a calculation with all the electrons."}, "notes": ["Sites are numbered by element in the order of the structure's list, and are given only where an element's atoms differ by 0.05 e or more.", "A Bader charge is not an oxidation state: in a salt it's usually smaller, and in an alloy it also counts how the atoms share the space.", "Our own script averages the atoms' charges, and gives any maximum of the density on a bond between two like atoms of a non-metal or metalloid to those atoms.", "Electrons between the atoms, as in an electride, count as an atom's unless the density has a maximum there.", "The values leave out spin–orbit coupling.", "The remaining notes are on the crystal's structure and ground state.", "r²SCAN puts the magnetic metals Cr, Fe and Co too low in energy beside many of their compounds, so one that has been made can seem unstable, most of all where that element is among its competing phases.", "r²SCAN can give a metal moments that are too large, or that the real one lacks, and can choose the wrong order."], "caution": "The crystal's structure or ground state is in some doubt; see the notes after the results.", "structure": {"cell": {"a": 9.048, "c": 3.18}, "sites": [["Ta", "1a", 0, 0, 0], ["Ta", "6j", 0.0842, 0.3772, 0], ["Fe", "6k", 0.161, 0.6453, 0.5], ["B", "2c", "1/3", "2/3", 0], ["B", "6k", 0.0716, 0.8422, 0.5]], "relaxed_in": "r²SCAN", "starting_structure": "a guess, made by putting other elements into another crystal's structure, and relaxing or resizing it with learned potentials"}, "values": {"mean_charges_e": {"Ta": 1.39, "Fe": -0.25, "B": -1.03}, "charges_of_unlike_sites_e": {"Ta1": 1.61, "Ta2": 1.36, "B1": -0.96, "B2": -1.05}, "mean_basin_volumes_Å3": {"Ta": 12.1, "Fe": 11.4, "B": 9.0}}, "ground_state": {"method": "r²SCAN", "program": "our DFT code", "energy_above_hull_meV_per_atom": 44, "magnetic_order": "antiferromagnetic"}, "notes_on_the_results": {"notes": ["The remaining notes are on the crystal's structure and ground state.", "A non-collinear magnetic order, of which none was calculated, is likely to be lower.", "In its magnetic order, a distortion shifts atoms by up to 0.01 Å, which is averaged out in the structure that is given."]}, "run_times": {"this_property": ["Our DFT code, r²SCAN single point with Bader charges (21 atoms, 384 k-points, spin-polarised): 2.0 min on 16 vCPUs (AMD EPYC)."]}}